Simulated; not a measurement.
{"step": "CH3OH* → CH3* + OH*", "covered_by": "(CH3)3CN*, 5 in the cell, or 3.0 a nm²", "face": "Mo(321)", "about": "Part of a network of reactions for the thermal atomic layer deposition of Mo on itself. The slab was cut from the crystal at rev-vdW-DF2's lattice (a = 3.149 Å), and is 8.2 Å thick, with its lowest 45% of atoms held. It has narrow (110) terraces, between close-packed steps. In rev-vdW-DF2's tests of this slab with Cl, CO and an adatom, a finer k-mesh than the energies' moved an energy of adsorption by up to 0.02 eV (0.9%), a wider cell (where the site was the same) by 0.010 eV (0.5%), and more held layers by 0.007 eV (0.4%), where the percentages are of those energies' mean size.", "method": "Plane-wave PAW DFT in our DFT code. rev-vdW-DF2 made the structures and vibrations, from starts that learned potentials proposed, and r²SCAN+rVV10, optB88-vdW and RPBE are single points on those structures. optB88-vdW is close kin to rev-vdW-DF2, so their agreement shows little. RPBE has no dispersion, so it binds large fragments too weakly, to the slab and to each other. A star marks what is adsorbed. Energies are electronic, with no zero-point energy unless they say so. PET-MAD ran with D3 dispersion. The slab is Mo99, with its lowest 45 atoms held, in a cell of 1.67 nm² by 27.5 Å, with a dipole correction. Its k-mesh is 2×2 shifted for structures and 2×2 shifted for energies, which are extrapolated from a Gaussian smearing of 0.2 eV. Each energy had a search for lower electronic states. rev-vdW-DF2's also tested for a magnet, and the other methods have spin only where it found one. In a bond or a structure the slab's atoms are marked (s) and the layer's (l), and z is from the slab's highest atom under the layer alone. Atoms count as bonded within 1.22 times the sum of their covalent radii plus 0.1 Å, and hollows of different stacking aren't told apart. Wavenumbers are with the slab held still, so by the reduced mass the stretch of a bond to one of its atoms is too low, by up to about half where that atom is much the lighter. The layer is held still too, so the stretch of a heavy atom's bond to one of its light atoms can be several times too low. The layer's copies are spectators, and whatever the equation names is added to them. Every structure has that same count, which stay whole on the slab but are arranged anew, and its energy is taken against the layer alone, as its own search arranged it, which needn't be the lowest way. What is added can squeeze the spectators into the rest of a small cell, which can cost more than on a wide face at this coverage. Only a metal atom that is added, bare or in a complex, may bond to spectators, and not if one of its ligands is their like. Any other bond to one counts as another species, and so as another step. Whether such a layer would form, or last at a process's temperature, isn't tested here. Each reactant and product is at its lowest found, in a cell of its own with the whole layer.", "the_layer_alone_in_rev-vdW-DF2": {"copies_by_their_bonds": {"N to 3 Mo": 4, "N to 2 Mo": 1}}, "search": "The learned potential PET-MAD began 18 scans and 40 guesses with the bonds half made, tried tops in 112 further arrangements of the spectators, and refined the lowest. DFT tried 3 of its lowest paths, and a lower one may exist. Moves between sites, of the spectators too, are taken to be faster than the step.", "known_errors": ["Against 15 barriers of small molecules on Ru, Rh, Ir and NiAl, derived from measurements (three are those of functionals that match molecular beams, one of them RPBE), the mean absolute error was 0.41 eV (46% of the mean size) in rev-vdW-DF2, 0.50 (55%) in r²SCAN+rVV10, 0.35 (39%) in optB88-vdW and 0.16 (18%) in RPBE. On average rev-vdW-DF2 put the 7 from the gas 0.56 eV (77%) too low, the 5 splittings on the surface 0.29 eV (31%) too low and the 3 recombinations 0.28 eV (22%) too high. In rev-vdW-DF2, 29 differences between them of over 0.2 eV (0.87 on average) were 58% off, and 86% had the right sign. So rev-vdW-DF2 missed our pass mark (0.2 eV and 25%, with differences under 50% off and 85% right in sign). RPBE met it. Trends between faces are barely tested. No measured case had a halogen, a precursor or a large ligand, or was on Mo or a silicide.", "That check is of clean faces. Among spectators only two values were checked, water's binding among O on Ru and CO's barrier to burning among O on Rh (with 0.44 of a layer, against the measured 0.5), and the mean absolute error was 0.18 eV (20% of the mean size) in rev-vdW-DF2, 0.33 (37%) in r²SCAN+rVV10, 0.18 (21%) in optB88-vdW and 0.27 (30%) in RPBE. These are too few for a pass.", "A lower arrangement may exist. A fragment that is no step's reactant has seldom had such a start.", "Of 161 random states and tops on covered faces, a search twice as long from another seed found one lower by over 0.1 eV for 29 (18%), by 1.12 eV at most, and only a higher one for 25. It found one for 1 of the 2 that had none.", "In 14 random cases with no spin in the narrower cells, VASP's r²SCAN+rVV10 gave the saddles' heights over their two ends within 0.008 eV of this program's on average (1.0% of their mean size), and 0.04 eV at worst."], "outcome": "The top is a saddle that was converged on DFT's forces, with a negative curvature along its mode. DFT relaxations from its two sides gave the structures before and after it. Those could stop at 0.05 eV/Å, so either may be a shelf and no true minimum.", "top_above_the_reactants_eV": {"covered": {"rev-vdW-DF2": 0.84, "r²SCAN+rVV10": 0.74, "optB88-vdW": 0.78, "RPBE": 0.75, "range": "0.10 eV, 13% of their mean size (0.10 eV without RPBE)"}, "clean": {"rev-vdW-DF2": 0.79, "r²SCAN+rVV10": 0.77, "optB88-vdW": 0.72, "RPBE": 0.74}}, "top_above_the_free_molecule_eV": {"covered": {"rev-vdW-DF2": -0.03, "r²SCAN+rVV10": -0.31, "optB88-vdW": -0.17, "RPBE": 0.76, "range": "1.07 eV, 337% of their mean size (0.28 eV without RPBE)", "signs": "differ, but only by RPBE's"}, "clean": {"rev-vdW-DF2": -0.25, "r²SCAN+rVV10": -0.43, "optB88-vdW": -0.32, "RPBE": 0.29}}, "top_above_the_products_eV": {"covered": {"rev-vdW-DF2": 3.03, "r²SCAN+rVV10": 3.17, "optB88-vdW": 2.93, "RPBE": 2.69, "range": "0.48 eV, 16% of their mean size (0.24 eV without RPBE)"}, "clean": {"rev-vdW-DF2": 3.09, "r²SCAN+rVV10": 3.31, "optB88-vdW": 3.03, "RPBE": 3.0}}, "reaction_energy_eV": {"covered": {"rev-vdW-DF2": -2.18, "r²SCAN+rVV10": -2.43, "optB88-vdW": -2.15, "RPBE": -1.94, "range": "0.49 eV, 23% of their mean size (0.28 eV without RPBE)", "signs": "agree"}, "clean": {"rev-vdW-DF2": -2.3, "r²SCAN+rVV10": -2.55, "optB88-vdW": -2.31, "RPBE": -2.26}}, "rise_of_the_top_from_the_clean_face_eV": {"rev-vdW-DF2": 0.22, "r²SCAN+rVV10": 0.12, "optB88-vdW": 0.15, "RPBE": 0.47, "range": "0.35 eV, 146% of their mean size (0.10 eV without RPBE)", "signs": "agree"}, "rates": {"about": "By transition-state theory, at kT/h over the highest in free energy of the top and the two sides, with no tunnelling, diffusion or count of equivalent paths. Where two fragments meet, a constant is per site, and is to be multiplied by both coverages. The adsorbate's atoms vibrate harmonically on a rigid slab, with imaginary modes and those under 50 cm⁻¹ raised to that, which understates the entropy of what is loosely bound. They leave out the layer's own vibrations and the entropy of its arrangements.", "°C": [200, 300, 400], "forward": {"rev-vdW-DF2_zero_point_change_to_the_top_eV": -0.16, "rev-vdW-DF2_prefactor_over_the_top_at_300_°C_per_s": "2.6e+13", "log10_rate_constant_per_s": {"rev-vdW-DF2": [6.0, 7.4, 8.4], "r²SCAN+rVV10": [7.1, 8.3, 9.2], "optB88-vdW": [6.7, 8.0, 8.9], "RPBE": [7.0, 8.2, 9.1], "range": [1.1, 0.9, 0.8], "range_without_RPBE": [1.1, 0.9, 0.8]}}, "backward": {"rev-vdW-DF2_zero_point_change_to_the_top_eV": -0.03, "rev-vdW-DF2_prefactor_over_the_top_at_300_°C_per_s": "4.6e+13", "log10_rate_constant_per_s": {"rev-vdW-DF2": [-18.4, -12.7, -8.7], "r²SCAN+rVV10": [-19.9, -14.0, -9.8], "optB88-vdW": [-17.4, -11.9, -8.0], "RPBE": [-14.8, -9.8, -6.2], "range": [5.1, 4.2, 3.6], "range_without_RPBE": [2.5, 2.1, 1.8]}}, "from_the_gas": {"about": "Of an ideal gas that is trapped at every collision, and then either leaves or takes this step, on 15 sites a nm². It assumes a free way to where the path begins, which may be a ready hole in the layer, so the real chance may be orders of magnitude lower.", "collisions_per_site_and_s_at_10_Pa": [14000.0, 13000.0, 12000.0], "log10_chance_per_collision_if_the_way_in_is_free": {"rev-vdW-DF2": [-2.3, -2.4, -2.3], "r²SCAN+rVV10": [-0.1, -0.3, -0.4], "optB88-vdW": [-0.9, -1.1, -1.3], "RPBE": [-10.7, -9.3, -8.3], "range": [10.6, 9.0, 7.9], "range_without_RPBE": [2.2, 2.1, 1.9]}}}, "in_rev-vdW-DF2": {"apart": {"CH3OH*": "O to 1 Mo", "CH3*": "C to 2 Mo", "OH*": "O to 2 Mo"}, "along_the_path": {"before": {"eV_against_the_top_on_the_structures_mesh": -0.91, "parting_C1–O5_Å": 1.45, "bonded": "O to 1 Mo"}, "top": {"eV_against_the_top_on_the_structures_mesh": 0.0, "parting_C1–O5_Å": 2.15, "bonded": "O to 2 Mo"}, "after": {"eV_against_the_top_on_the_structures_mesh": -2.85, "parting_C1–O5_Å": 2.77, "bonded": "C to 2 Mo; O to 2 Mo"}}, "at_the_top": {"bonds_to_the_slab_Å": {"O5–Mo(s)": [2.1, 2.31]}, "own_bonds_Å": {"C1–H2": 1.09, "C1–H3": 1.09, "C1–H4": 1.09, "O5–H6": 0.98}, "bader_charge_e": -0.5, "bader_charges_e": {"C1": -0.03, "H2": 0.03, "H3": 0.03, "H4": 0.03, "O5": -1.09, "H6": 0.54}, "work_function_eV": {"the_layer_alone": 3.45, "with_it": 3.45}, "moment_of_the_cell_μB": 0.69, "wavenumbers_cm-1": "283i 98 109 152 177 205 391 478 545 629 742 813 1358 1363 3021 3187 3207 3438", "to_the_nearest_spectators_Å": ["H6–H(l) 2.00", "H3–H(l) 2.21", "H2–H(l) 2.56"], "structure_Å": "C1 0.00 0.00 3.30; H2 0.74 0.63 2.81; H3 0.33 -0.95 3.72; H4 -0.89 0.47 3.72; O5 -0.87 -0.80 1.50; H6 -1.37 0.03 1.32; Mo(s) -1.91 -2.28 0.07; Mo(s) 0.50 -0.89 -0.09; H(l) -2.96 0.79 2.27; H(l) -1.43 -2.27 3.56; H(l) 2.82 -0.85 2.94"}}, "notes": ["Some of the clean face's values are from a cell of another width.", "The top's structure and vibrations were found without spin. Its single point has spin, which lowers it by 0.09 eV in rev-vdW-DF2."], "doubts": ["The barrier to getting through the layer from the gas has no estimate here, and may be what limits this step.", "Some of these results are doubtful; see the notes after them."], "notes_on_the_results": {"doubts": ["The top has a force of 0.67 eV/Å in the run that gave its energy."]}, "run_times": ["a search for a fragment's layers with the learned potential PET-MAD (225 atoms): 6,111 s on 16 vCPUs (AMD EPYC).", "anneals by molecular dynamics, and relaxations with a learned potential, and not DFT (169 atoms): 160 s on one shared H100.", "relaxations with a learned potential, and not DFT (169 atoms): 2 s on one shared H100.", "rev-vdW-DF2 relaxation of a slab in our DFT code, 5 runs (169 atoms): 235 to 729 s each on 16 vCPUs (AMD EPYC, Intel Xeon).", "rev-vdW-DF2 single point on a slab in our DFT code, with a search for lower electronic states, 3 runs (169 to 175 atoms): 89 to 1,796 s each on 16 vCPUs (AMD EPYC, Intel Xeon).", "a search for a fragment's poses with the learned potential PET-MAD (105 atoms): 168 s on 16 vCPUs (Intel Xeon).", "a search for a step's saddles with the learned potential PET-MAD, 2 runs (105 to 175 atoms): 1,887 to 7,398 s each on 16 vCPUs (AMD EPYC, Intel Xeon).", "a search for a fragment's poses among spectators with the learned potential PET-MAD (175 atoms): 1,211 s on 16 vCPUs (Intel Xeon).", "rev-vdW-DF2 search for a saddle and its ends in our DFT code, with the learned potential PET-MAD choosing the steps (175 atoms): 8,736 s on 16 vCPUs (Intel Xeon).", "r²SCAN+rVV10 single point on a slab in our DFT code, with a search for lower electronic states (169 atoms): 481 s on 16 vCPUs (Intel Xeon).", "optB88-vdW single point on a slab in our DFT code, with a search for lower electronic states, 2 runs (169 to 175 atoms): 103 to 1,437 s each on 16 vCPUs (AMD EPYC, Intel Xeon).", "RPBE single point on a slab in our DFT code, with a search for lower electronic states, 2 runs (169 to 175 atoms): 87 to 650 s each on 16 vCPUs (Intel Xeon).", "a single point in our DFT code, with no result as it passed its time limit: 10,804 s on 16 vCPUs (Intel Xeon).", "r²SCAN+rVV10 single point on a slab in our DFT code, with a search for lower electronic states (175 atoms): 7,681 s on 32 vCPUs (Intel Xeon).", "rev-vdW-DF2 force constants of an adsorbate by finite differences in our DFT code (175 atoms): 1,579 s on 16 vCPUs (AMD EPYC).", "a run of our DFT code that needed more memory (175 atoms): 4,614 s on 16 vCPUs (Intel Xeon).", "rev-vdW-DF2 search for a saddle and its ends in our DFT code, with the learned potential PET-MAD choosing the steps (175 atoms): 16,946 s on 32 vCPUs (Intel Xeon)."]}